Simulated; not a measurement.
{"formula": "La2Zn5Ge", "space_group": "Cmcm", "property": "relaxed structure and formation energy", "method": {"name": "r²SCAN", "program": "dft", "known_error": "On alloys and other crystals with few anions or none in our tests, it missed measured formation enthalpies by 0.05 eV per atom and volumes by 1.5% on average. Its competing phases and elements may have used any of our builds. Put on one zero, their energies agreed within 0.13 meV per atom in nine of ten, but about one magnetic run in fifty ended in another state."}, "notes": ["A learned potential took the relaxation's first steps, and DFT finished it. No distortion of lower symmetry was looked for, except any that an order of spins or orbitals brings, so the crystal may be unstable against one.", "The hull is built from a list of measured and predicted phases of these elements, in the same method. Most of those were relaxed by a learned potential and then loosely by DFT, which in a few left the potential's cell as it was.", "The states at the Fermi level are averaged over about 0.1 eV.", "A label such as La1 counts that element's sites, in the structure's order.", "The formation energy is relative to double hcp La, hcp Zn and diamond Ge.", "Our list of phases has no other structure of this formula, so none was compared."], "structure": {"cell": {"a": 4.495, "b": 16.336, "c": 8.9}, "sites": [["La", "4a", 0, 0, 0], ["La", "4c", 0, 0.206, 0.25], ["Zn", "4c", 0, 0.404, 0.25], ["Zn", "8f", 0, 0.1846, 0.6082], ["Zn", "8f", 0, 0.3475, 0.5179], ["Ge", "4c", 0, 0.5583, 0.25]], "relaxed_in": "r²SCAN", "before_relaxation": {"source": "a calculated one from the Alexandria database", "space_group": "Cmcm", "cell": {"a": 4.525, "b": 16.417, "c": 8.959}, "sites": [["La", "4a", 0, 0, 0], ["La", "4c", 0, 0.2069, 0.25], ["Zn", "4c", 0, 0.4047, 0.25], ["Zn", "8f", 0, 0.1844, 0.6073], ["Zn", "8f", 0, 0.3479, 0.5194], ["Ge", "4c", 0, 0.5586, 0.25]]}}, "values": {"formation_energy_eV_per_atom": -0.537, "energy_above_hull_meV_per_atom": 0, "cohesive_energy_eV_per_atom": 2.92, "band_gap_eV": 0.0, "states_at_fermi_level_per_eV_per_atom": 0.47, "unenhanced_sommerfeld_coefficient_mJ_per_K2_per_mol_of_atoms": 1.12, "density_g_per_cm3": 6.88, "volume_Å3_per_atom": 20.42, "magnetic_order": "none", "dimensions_of_bonding": 3, "is_polar": false, "nearest_neighbours_Å": {"Zn–Ge": 2.52, "Zn–Zn": 2.52, "La–Zn": 3.14}, "neighbours": {"La1": "10 Zn (2 at 3.17, 4 at 3.36 and 4 at 3.53 Å), 4 Ge at 3.30 Å and 2 La at 4.03 Å", "La2": "13 Zn at 3.14 to 3.32 Å, 2 Ge at 3.30 Å and 2 La at 4.03 Å", "Zn1": "1 Ge at 2.52 Å, 6 Zn (2 at 2.56 and 4 at 2.96 Å) and 5 La (1 at 3.23 and 4 at 3.53 Å)", "Zn2": "6 Zn at 2.52 to 2.96 Å and 4 La (2 at 3.14, 1 at 3.17 and 1 at 3.21 Å)", "Zn3": "4 Zn (1 at 2.56, 2 at 2.57 and 1 at 2.78 Å), 1 Ge at 2.58 Å and 5 La (2 at 3.18, 1 at 3.32 and 2 at 3.36 Å)", "Ge": "3 Zn (1 at 2.52 and 2 at 2.58 Å) and 6 La at 3.30 Å"}, "lowest_mixture_of_other_formulas": [{"formula": "LaZn4", "space_group": "Cmcm", "share_of_atoms": 0.625, "formation_energy_eV_per_atom": -0.372, "structure_is_from": "the Materials Project"}, {"formula": "LaZnGe", "space_group": "P6_3/mmc", "share_of_atoms": 0.375, "formation_energy_eV_per_atom": -0.802, "structure_is_by_analogy": true}], "energy_above_that_mixture_meV_per_atom": -3}, "notes_on_the_results": {"notes": ["The relaxed crystal is itself among the listed phases, one built by analogy with a form of La₂Zn₅Sn.", "No lower state came from starting with parallel or opposed spins."]}, "run_times": {"relaxation_and_ground_state": ["The learned potential PET-MAD, first guess at the structure, which DFT may not use (16 atoms): 14 s on 4 vCPUs (AMD EPYC).", "r²SCAN single point, 3 runs (16 atoms): from 24 s (120 k-points, light settings) to 35 s (45 k-points, spin-polarised) on 4 vCPUs (Intel Xeon), summing to 88 s.", "r²SCAN single point, 9 runs: from 9 s (16 atoms, 120 k-points, spin-polarised, light settings) to 58 s (32 atoms, 72 k-points, spin-polarised, light settings) on 16 vCPUs, summing to 3.1 min.", "r²SCAN relaxation (16 atoms, 144 k-points, 5 steps): 27 s on 16 vCPUs (Intel Xeon).", "r²SCAN single point with band energies (16 atoms, 160 k-points, bands at 133 k-points): 34 s on 16 vCPUs (Intel Xeon).", "Together these used 72 vCPU-minutes."]}}